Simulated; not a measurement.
{"formula": "ZnMnO3", "space_group": "R-3", "property": "surface energy and band edges", "of": {"face": "(1 0 -1 4)", "termination": "O, with 2 O at 0.68 Å beneath it as cut"}, "method": {"name": "r²SCAN+U (U = 1.7 eV on Mn) on a slab, with HSE06 for the band edges that are marked so", "program": "dft", "known_error": "Magnets with a gap are untested, and on ten faces of other crystals ionisation energies were on average 0.8 eV too low in r²SCAN and 0.4 eV off in HSE06, and up to 1.7 and 1.1 too low. No slab in those tests had a U."}, "notes": ["The slab was started in the crystal's magnetic order, and no other was tried at the face.", "The band edges are the crystal's own, and leave out the face's states in the gap.", "The moments are sizes, for each element's outermost atoms, however deep those lie. Each is within a sphere whose radius is about 0.4 of its atom's shortest bond, so a change in that bond at the face changes the value by that alone.", "The cut breaks 16.5 Zn–O (1.98 to 2.27 Å) and 5.5 Mn–O (1.91 Å) bonds per nm², for the two new faces together.", "With a U, the d or f electrons at a face may have several states, and no other was sought.", "The slab is bare and stoichiometric. A learned potential (PET-OMat) chose its cut and starting positions, from which r²SCAN+U relaxed it, with its middle held. A reconstruction may have been missed.", "The remaining notes are on the crystal's structure and ground state.", "In our tests on oxides, the gap in r²SCAN with a U missed measured ones by 0.5 eV on average, and was about as often too wide as too narrow.", "r²SCAN+U can choose the wrong magnetic order, or give one to a crystal that really has none."], "structure": {"cell": {"a": 4.961, "c": 13.757}, "sites": [["Zn", "6c", 0, 0, 0.1339], ["Mn", "6c", 0, 0, 0.3408], ["O", "18f", 0.0155, 0.3745, 0.9229]], "relaxed_in": "r²SCAN+U (U = 1.7 eV on Mn)", "starting_structure": "a calculated one from the Materials Project", "slab": {"atoms": 60, "thickness_A": 16.1, "surface_cell": {"a": 4.96, "b": 7.34, "gamma": 90.0}}}, "values": {"surface_energy_J_per_m2": 1.27, "ionisation_energy_eV": 7.3, "electron_affinity_eV": 5.23, "ionisation_energy_hse06_eV": 8.14, "electron_affinity_hse06_eV": 4.84, "gap_at_face_eV": 1.23, "filled_surface_states_above_valence_top_eV": 0.39, "empty_surface_states_below_conduction_bottom_eV": 0.44, "tensile_surface_stress_averaged_over_directions_N_per_m": 2.7, "outer_atoms_move_out_from_slab_middle_A": {"O": -0.06}, "moment_within_spheres_of_topmost_atoms_μB": {"Mn": 2.63}, "their_moment_within_spheres_in_the_crystal_μB": {"Mn": 2.65}}, "ground_state": {"method": "r²SCAN+U", "program": "dft", "energy_above_hull_meV_per_atom": 8, "magnetic_order": "ferromagnetic"}, "run_times": {"this_property": ["The learned potential PET-OMat, first guess at the structure, which DFT may not use (10 atoms): 8 s on 4 vCPUs (AMD EPYC).", "The learned potential PET-OMat, screening and relaxations of candidate slabs, 3 runs (at most 96 atoms): from 65 s (1 face) to 3.3 min (14 faces) on 16 vCPUs, summing to 5.5 min.", "r²SCAN+U relaxation in a fixed cell, 6 runs (spin-polarised, cell with vacuum): from 29 s (30 atoms, 16 k-points, 4 steps) to 12 min (90 atoms, 8 k-points, 6 steps) on 16 vCPUs, summing to 31 min.", "r²SCAN+U single point, 8 runs (spin-polarised, cell with vacuum): from 25 s (30 atoms, 25 k-points) to 3.4 min (60 atoms, 15 k-points) on 16 vCPUs, summing to 13 min.", "r²SCAN+U single point, 4 runs (spin-polarised): from 21 s (10 atoms, 135 k-points) to 47 s (10 atoms, 140 k-points) on 4 vCPUs (AMD EPYC), summing to 1.9 min.", "r²SCAN+U single point with band energies, 2 runs (spin-polarised, cell with vacuum): 75 s (50 atoms, 25 k-points, bands at 14 k-points) and 3.8 min (60 atoms, 15 k-points, bands at 29 k-points) on 16 vCPUs.", "r²SCAN+U single point with band energies (10 atoms, 81 k-points, bands at 1 k-point, spin-polarised): 21 s on 4 vCPUs (AMD EPYC).", "r²SCAN+U single point with band energies (90 atoms, 10 k-points, bands at 22 k-points, spin-polarised, cell with vacuum): 3.9 min on 32 vCPUs (AMD EPYC).", "HSE06 single point with band energies (10 atoms, 81 k-points, bands at 3 k-points, spin-polarised): 11 min on 16 vCPUs (Intel Xeon).", "HSE06 single point, 3 runs (spin-polarised, cell with vacuum): from 4.6 min (30 atoms, 9 k-points) to 46 min (60 atoms, 6 k-points) on 16 vCPUs (AMD EPYC), summing to 60 min.", "Together these used 36 vCPU-hours.", "These runs were for 3 cuts of its faces together."]}}